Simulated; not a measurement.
{"series": "Wet etching by H₂O₂, as an oxidant, with 1 further water molecule: Si(SiH₃)–SiH₃, with H or OH on the centre", "what_changes": "the number of OH groups on the centre", "about": "These values are gathered from the members' own records, and the series may have further members that aren't given here. A pair of members is compared in the methods that have both. The methods disagree on it if two put it in opposite orders, each by more than any stated margin, and it's otherwise too close to tell if one is within that margin. Signs are counted likewise. A percentage is null where the mean size is within the margin. Agreement between methods doesn't show that they're right.", "quantities": [{"quantity": "the free-energy barrier at 25 °C, in kJ/mol, as the largest rise from the separate reactants, their complex or an intermediate", "methods_and_checks": ["Each cluster is a free molecule, whose name gives the bond that breaks after a dash, or as atoms 1 and 2 of its SMILES, and one step's rate isn't a film's etch rate. The functionals' values are def2-TZVPD single points by PySCF 2.15.1, in SMD water unless another continuum is named, on B3LYP-D4's structures, which a learned potential proposed, and with B3LYP-D4's vibrations. Any CCSD(T) is Psi4 1.11's DLPNO, with MP2's correction to the basis limit and ωB97M-V's solvation. The separate reactants are the cluster alone, and the etchant with its waters, each at 1 mol/L but for water, which is pure. Every method's barrier is along the path whose top is the lowest found by ωB97M-V, though it may start from a minimum beside that path, and every method's highest free energy is on that same path, which needn't be the lowest by the other methods. These calculations missed their check against measurements. ωB97M-V's barriers are 13 kJ/mol (17%) off on average for molecules in water, and order 49 of 53 clearly different pairs rightly, but its differences are about as far off as the measured ones are large. Against films' etch rates it's 27 kJ/mol (30%) off for Si, Ge and their compounds, and 44 (54%) too low for metals' oxides. It orders only 24 of 35 clear pairs of films rightly, and wrongly makes nitride faster than silica in dilute HF, and Ge slower than Si in H₂O₂.", "In our oxidations by peroxides, ωB97M-V is on average 14 kJ/mol (about 12% of the barrier) above CCSD(T) at 100 highest saddles whose O–O is over 1.7 Å, by up to 49, but on average level with it at 292 shorter ones. So a barrier with a long O–O is probably too high, and its choice between two mechanisms with unlike O–O lengths is unreliable.", "The products' complex is the lowest oxidised form that was found, which may lie further steps beyond the last saddle."], "members": [{"member": "SiH₂(SiH₃)–SiH₃", "note": "Oxidation in several steps.", "ωB97M-V": 137.1, "PBE0-D3(BJ)": 139.0, "LC-ωPBE-D3(BJ)": 150.7, "ωB97M-V in C-PCM": 149.4}, {"member": "Si(SiH₃)(OH)₂–SiH₃", "note": "Oxidation in several steps.", "ωB97M-V": 105.6, "PBE0-D3(BJ)": 106.3, "LC-ωPBE-D3(BJ)": 112.3, "ωB97M-V in C-PCM": 109.4}]}, {"quantity": "the path's highest free energy above the separate reactants at 25 °C, in kJ/mol", "methods_and_checks": ["Each cluster is a free molecule, whose name gives the bond that breaks after a dash, or as atoms 1 and 2 of its SMILES, and one step's rate isn't a film's etch rate. The functionals' values are def2-TZVPD single points by PySCF 2.15.1, in SMD water unless another continuum is named, on B3LYP-D4's structures, which a learned potential proposed, and with B3LYP-D4's vibrations. Any CCSD(T) is Psi4 1.11's DLPNO, with MP2's correction to the basis limit and ωB97M-V's solvation. The separate reactants are the cluster alone, and the etchant with its waters, each at 1 mol/L but for water, which is pure. Every method's barrier is along the path whose top is the lowest found by ωB97M-V, though it may start from a minimum beside that path, and every method's highest free energy is on that same path, which needn't be the lowest by the other methods. These calculations missed their check against measurements. ωB97M-V's barriers are 13 kJ/mol (17%) off on average for molecules in water, and order 49 of 53 clearly different pairs rightly, but its differences are about as far off as the measured ones are large. Against films' etch rates it's 27 kJ/mol (30%) off for Si, Ge and their compounds, and 44 (54%) too low for metals' oxides. It orders only 24 of 35 clear pairs of films rightly, and wrongly makes nitride faster than silica in dilute HF, and Ge slower than Si in H₂O₂.", "In our oxidations by peroxides, ωB97M-V is on average 14 kJ/mol (about 12% of the barrier) above CCSD(T) at 100 highest saddles whose O–O is over 1.7 Å, by up to 49, but on average level with it at 292 shorter ones. So a barrier with a long O–O is probably too high, and its choice between two mechanisms with unlike O–O lengths is unreliable.", "The products' complex is the lowest oxidised form that was found, which may lie further steps beyond the last saddle."], "members": [{"member": "SiH₂(SiH₃)–SiH₃", "ωB97M-V": 137.1, "PBE0-D3(BJ)": 139.0, "LC-ωPBE-D3(BJ)": 150.7, "ωB97M-V in C-PCM": 149.4}, {"member": "Si(SiH₃)(OH)₂–SiH₃", "ωB97M-V": 105.6, "PBE0-D3(BJ)": 106.3, "LC-ωPBE-D3(BJ)": 112.3, "ωB97M-V in C-PCM": 109.4}]}, {"quantity": "the free energy of the whole reaction with the neutral reagent, between separate molecules with no explicit water at 25 °C, in kJ/mol", "methods_and_checks": ["Each cluster is a free molecule, whose name gives the bond that breaks after a dash, or as atoms 1 and 2 of its SMILES, and one step's rate isn't a film's etch rate. The functionals' values are def2-TZVPD single points by PySCF 2.15.1, in SMD water unless another continuum is named, on B3LYP-D4's structures, which a learned potential proposed, and with B3LYP-D4's vibrations. Any CCSD(T) is Psi4 1.11's DLPNO, with MP2's correction to the basis limit and ωB97M-V's solvation. The separate reactants are the cluster alone, and the etchant with its waters, each at 1 mol/L but for water, which is pure.", "Against eight measured equilibria, ωB97M-V's net reactions are 28 kJ/mol (109%) too favourable for the four in which HF replaces a borate's OH, and 6 (47%) off on average for the rest."], "members": [{"member": "SiH₂(SiH₃)–SiH₃", "ωB97M-V": -490.0, "PBE0-D3(BJ)": -463.2, "r²SCAN-D4": -476.5, "LC-ωPBE-D3(BJ)": -479.0, "CCSD(T)": -498.5, "ωB97M-V in C-PCM": -492.0}, {"member": "Si(SiH₃)(OH)₂–SiH₃", "ωB97M-V": -546.1, "PBE0-D3(BJ)": -519.1, "r²SCAN-D4": -534.9, "LC-ωPBE-D3(BJ)": -534.3, "CCSD(T)": -556.0, "ωB97M-V in C-PCM": -548.6}], "agreement": {"margin": 4.0, "all methods": {"on_each_member's_sign": {"agree": 2, "disagree": 0}, "on_each_pair's_order": {"agree": 1, "disagree": 0}}, "PBE0-D3(BJ) against ωB97M-V": {"on_each_member's_sign": {"agree": 2, "disagree": 0}, "on_each_pair's_order": {"agree": 1, "disagree": 0}, "mean_difference": 26.9, "mean_absolute_difference_as_percent_of_the_mean_size": 5.2, "mean_absolute_difference_in_changes_between_members_as_percent_of_their_mean_size": 0.4}, "r²SCAN-D4 against ωB97M-V": {"on_each_member's_sign": {"agree": 2, "disagree": 0}, "on_each_pair's_order": {"agree": 1, "disagree": 0}, "mean_difference": 12.4, "mean_absolute_difference_as_percent_of_the_mean_size": 2.4, "mean_absolute_difference_in_changes_between_members_as_percent_of_their_mean_size": 4.1}, "LC-ωPBE-D3(BJ) against ωB97M-V": {"on_each_member's_sign": {"agree": 2, "disagree": 0}, "on_each_pair's_order": {"agree": 1, "disagree": 0}, "mean_difference": 11.4, "mean_absolute_difference_as_percent_of_the_mean_size": 2.2, "mean_absolute_difference_in_changes_between_members_as_percent_of_their_mean_size": 1.4}, "CCSD(T) against ωB97M-V": {"on_each_member's_sign": {"agree": 2, "disagree": 0}, "on_each_pair's_order": {"agree": 1, "disagree": 0}, "mean_difference": -9.2, "mean_absolute_difference_as_percent_of_the_mean_size": 1.8, "mean_absolute_difference_in_changes_between_members_as_percent_of_their_mean_size": 2.5}, "ωB97M-V in C-PCM against ωB97M-V": {"on_each_member's_sign": {"agree": 2, "disagree": 0}, "on_each_pair's_order": {"agree": 1, "disagree": 0}, "mean_difference": -2.25, "mean_absolute_difference_as_percent_of_the_mean_size": 0.4, "mean_absolute_difference_in_changes_between_members_as_percent_of_their_mean_size": 0.9}}}]}